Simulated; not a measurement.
{"formula": "Co4Au2Si7", "space_group": "C2/m", "property": "relaxed structure and formation energy", "method": {"name": "r²SCAN", "program": "dft", "known_error": "On alloys and other crystals with few anions or none in our tests, it missed measured formation enthalpies by 0.05 eV per atom and volumes by 1.5% on average. Its competing phases and elements may have used any of our builds. Put on one zero, their energies agreed within 0.13 meV per atom in nine of ten, but about one magnetic run in fifty ended in another state."}, "notes": ["A learned potential took the relaxation's first steps, and DFT finished it. No distortion of lower symmetry was looked for, except any that an order of spins or orbitals brings, so the crystal may be unstable against one.", "The values with spin–orbit coupling rest on a further run, with no atom moved. All the others leave it out.", "The hull is built from a list of measured and predicted phases of these elements, in the same method. Most of those were relaxed by a learned potential and then loosely by DFT, which in a few left the potential's cell as it was.", "In our tests the cohesive energies of 22 transition metals missed by 0.4 eV per atom on average, and a compound carries its elements' errors in proportion.", "The states at the Fermi level are averaged over about 0.1 eV.", "A label such as Co1 counts that element's sites, in the structure's order.", "The formation energy is relative to ferromagnetic fcc Co (lower in r²SCAN than its usual form), fcc Au and diamond Si.", "Our list of phases has no other structure of this formula, so none was compared.", "r²SCAN puts the magnetic metals Cr, Fe and Co too low in energy beside many of their compounds, so one that has been made can seem unstable, most of all where that element is among its competing phases. In our tests, the formation energies of CoSb, Co₂P, Zr₂Co, HfCo₂, FeGe, FeSi and Cr₃Si lay about 0.1 to 0.2 eV per atom above measured ones, but those of Pt's alloys with Cr or Fe (CrPt₃, FePt, FePt₃ and Fe₃Pt) lay about as far below."], "values": {"formation_energy_eV_per_atom": -0.279, "energy_above_hull_meV_per_atom": 72, "cohesive_energy_eV_per_atom": 4.77, "band_gap_eV": 0.0, "states_at_fermi_level_per_eV_per_atom": 0.45, "unenhanced_sommerfeld_coefficient_mJ_per_K2_per_mol_of_atoms": 1.05, "density_g_per_cm3": 7.8, "volume_Å3_per_atom": 13.53, "magnetic_order": "none", "formation_energy_with_spin_orbit_eV_per_atom": -0.286, "band_gap_with_spin_orbit_eV": 0.0, "states_at_fermi_level_with_spin_orbit_per_eV_per_atom": 0.45, "dimensions_of_bonding": 3, "is_polar": false, "nearest_neighbours_Å": {"Co–Si": 2.23, "Co–Au": 2.6}, "neighbours": {"Co1": "7 Si at 2.28 to 2.35 Å and 1 Au at 2.60 Å", "Co2": "6 Si at 2.23 to 2.31 Å, 1 Co at 2.56 Å and 2 Au at 2.64 and 2.66 Å", "Au": "3 Co (1 at 2.60, 1 at 2.64 and 1 at 2.66 Å), 6 Si at 2.60 to 2.97 Å and 2 Au at 3.06 Å", "Si1": "4 Co at 2.25 Å, 2 Si at 2.67 Å and 4 Au at 2.97 Å", "Si2": "4 Co (1 at 2.28, 2 at 2.31 and 1 at 2.35 Å) and 6 Si (3 at 2.58, 2 at 2.65 and 1 at 2.67 Å)", "Si3": "4 Co (1 at 2.29, 2 at 2.30 and 1 at 2.34 Å), 3 Si (2 at 2.58 and 1 at 2.73 Å) and 1 Au at 2.66 Å", "Si4": "3 Co (1 at 2.23 and 2 at 2.30 Å), 3 Au (1 at 2.60 and 2 at 2.68 Å) and 3 Si (2 at 2.65 and 1 at 2.73 Å)"}, "lowest_mixture_of_other_formulas": [{"formula": "CoSi2", "space_group": "Fm-3m", "share_of_atoms": 0.692, "formation_energy_eV_per_atom": -0.401, "structure_is_from": "the Materials Project"}, {"formula": "CoSi", "space_group": "P2_13", "share_of_atoms": 0.154, "formation_energy_eV_per_atom": -0.479, "structure_is_from": "the Materials Project"}, {"formula": "Au", "share_of_atoms": 0.154}], "energy_above_that_mixture_meV_per_atom": 72}, "structure": {"cell": {"a": 12.68, "b": 3.702, "c": 7.91, "beta": 108.67}, "sites": [["Co", "4i", 0.1603, 0, 0.5856], ["Co", "4i", 0.5004, 0, 0.8382], ["Au", "4i", 0.3071, 0, 0.9021], ["Si", "2a", 0, 0, 0], ["Si", "4i", 0.0051, 0, 0.3395], ["Si", "4i", 0.3454, 0, 0.5904], ["Si", "4i", 0.3478, 0, 0.2463]], "relaxed_in": "r²SCAN", "before_relaxation": {"source": "a guess, made by putting other elements into another crystal's structure, and relaxing or resizing it with learned potentials", "space_group": "C2/m", "cell": {"a": 12.691, "b": 3.7, "c": 7.911, "beta": 108.88}, "sites": [["Co", "4i", 0.159, 0, 0.5908], ["Co", "4i", 0.496, 0, 0.8361], ["Au", "4i", 0.3074, 0, 0.9087], ["Si", "2a", 0, 0, 0], ["Si", "4i", 0.0078, 0, 0.3412], ["Si", "4i", 0.3408, 0, 0.5855], ["Si", "4i", 0.3512, 0, 0.2478]]}}, "notes_on_the_results": {"notes": ["The relaxed crystal is itself among the listed phases, one built by analogy with a form of Ni₄Au₂Si₇.", "No lower state came from starting with parallel or opposed spins."]}, "run_times": {"relaxation_and_ground_state": ["The learned potential PET-OMat, first guess at the structure, which DFT may not use (13 atoms): 10 s on 4 vCPUs (AMD EPYC).", "r²SCAN single point, 4 runs (13 atoms): from 10 s (60 k-points, spin-polarised) to 16 s (240 k-points, light settings) on 4 vCPUs, summing to 52 s.", "r²SCAN single point, 14 runs: from 8 s (13 atoms, 200 k-points, spin-polarised, light settings) to 49 s (26 atoms, 120 k-points, spin-polarised, light settings) on 16 vCPUs (AMD EPYC), summing to 4.7 min.", "r²SCAN relaxation (13 atoms, 225 k-points, 6 steps): 15 s on 16 vCPUs (AMD EPYC).", "r²SCAN single point with band energies (13 atoms, 288 k-points, bands at 314 k-points): 23 s on 16 vCPUs (AMD EPYC).", "r²SCAN single point with density of states (13 atoms, 108 k-points, 864-point k-mesh for the density of states): 10 s on 16 vCPUs (AMD EPYC).", "r²SCAN+SOC single point with density of states (13 atoms, 108 k-points, 864-point k-mesh for the density of states): 33 s on 16 vCPUs (AMD EPYC).", "Together these used 1.7 vCPU-hours."]}}